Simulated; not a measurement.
{"material": "amorphous SiO₂/largely crystalline HfO₂ with an oxide layer of 75% Pm and 25% W", "family": "dipole layers between amorphous silica and largely crystalline hafnia", "design": {"dopant": "W", "codopant": "Pm", "share": 75}, "added_cations_1e14_per_cm2": {"Pm": 5.44, "W": 1.81}, "method": "Learned potentials made this structure. NEP89 quenched the two films, and PET-MAD relaxed them, and then, with every mass set to 25 u, melted the middle of the stack at 5000 K, held it at 3200 K for 4.5 ps, cooled it to 1400 K in 9 ps and then to 100 K, and relaxed it. r²SCAN in our DFT code at 500 eV (PAW, Γ point, dipole correction) then relaxed it for up to 12 steps, towards 0.12 eV/Å. Atoms tagged 0 stayed where the potentials put them, and those tagged 2 moved as one body. The undoped stacks' and crystalline oxides' values were calculated beforehand in our DFT code, with the same PAW files. A threshold shift is the vacuum step of a blank, which is the same stack with a layer of HfO₂, less this stack's. The learned potential is poor for open 4f shells, so it melted La in place of Pm, and only the DFT relaxation tells the two apart. There Pm is trivalent, with its 4f electrons held in the core, so their levels are left out of the gap.", "check_against_measurements": "This method missed its check: for six elements, differences between mean shifts were 0.32 V off, where 0.25 was allowed and predicting no change gives 0.44. That supports a large change's direction, and not its size. The other quantities are unchecked. No measured shift was compared for Pm. No measured shift was compared for W.", "limits": "There is no silicon channel, gate metal or fixed charge, and the layer was put at the interface by hand. The potentials have no explicit long-range electrostatics. PET-MAD's energies favour large dipoles more than r²SCAN's do, so it probably exaggerates differences between layers. The slab's free faces can set its gap. The melt's height is fixed by an assumed volume for each oxide, which the added thickness mostly repeats.", "note": "This is one small glass. Its step scatters from glass to glass by 0.6 to 1.2 V, depending on the layer, so only the mean of many is a prediction. A state's shares are as our DFT code divides it among the atoms, and another division would give other shares.", "caution": "Some of these results are doubtful; see the notes after them.", "zero_of_the_shifts": "The blank only adds HfO₂ to HfO₂, which should shift nothing, yet its vacuum step lies 0.26 ± 0.05 V from that of the stack with no layer, for an unknown cause. So the zero of these shifts is unsure by about that much, and those from the blank were mostly more negative than the measured ones.", "threshold_shift_of_all_cells_V": {"mean": -0.418, "standard_error": 0.075, "cells": 128, "mean_from_the_stack_with_no_layer": -0.153}, "r2SCAN": {"vacuum_step_hafnia_less_silica_eV": -0.531, "slab_gap_eV": 3.278, "highest_filled_state_shares": {"O": 0.95, "Si": 0.0, "Hf": 0.03, "W": 0.0, "Pm": 0.02}, "lowest_empty_state_shares": {"O": 0.38, "Si": 0.0, "Hf": 0.05, "W": 0.56, "Pm": 0.01}, "threshold_shift_V": -0.614, "largest_force_left_eV_per_angstrom": 0.043, "dopants": {"Pm": {"effective_coordination_number": 5.08, "oxygen_bond_angstrom": 2.348, "share_of_its_oxygens_on_Si": 0.44, "share_of_its_oxygens_on_Hf": 0.37}, "W": {"effective_coordination_number": 4.26, "oxygen_bond_angstrom": 1.811, "share_of_its_oxygens_on_Si": 0.0, "share_of_its_oxygens_on_Hf": 0.38}}, "Si_O_Si_bridges": 43, "oxygens_on_one_Si": 10, "O_O_bonds": 0}, "structure_from_the_learned_potentials": {"cell_angstrom": [10.5, 10.5, 30.0], "elements": "O O O O O O O O O Si O O Si Si O Si Si Si O O O O O O O Si O O O O O Si O O O O O O O O O O Si Si Si O Si O O O Si O O O Si Si O O Si Si Si O Si O Si Si O O Si O Si Si O Hf O O Hf Hf Hf O O Hf Hf O O O O Hf O O O O Hf Hf Hf Hf Hf O O O O Hf Hf O O O Hf O Hf O O O Hf Hf O O Hf O O Hf O Hf O O O Hf Hf O O O O O O Hf O O O O O O O O O O O W Pm O O O O O O O O O W O Pm Pm Pm O O Pm O Pm O", "tags": "01101110110101000101001000100111001000011100110111111101000100000100111121112212122111121122111111222112222212221121222222121221111122122212111111111111111111111111111", "positions_angstrom": [[2.528, 2.356, 7.912], [2.891, 8.26, 10.924], [9.003, 8.598, 10.748], [9.384, 2.866, 5.639], [4.887, 2.111, 13.068], [0.314, 4.378, 11.872], [6.743, 0.314, 12.366], [5.701, 1.542, 8.297], [4.311, 2.28, 10.509], [1.623, 8.019, 10.025], [9.777, 0.232, 5.908], [0.781, 6.777, 10.677], [1.121, 2.605, 8.686], [7.8, 1.298, 11.569], [4.651, 5.591, 5.369], [5.046, 5.304, 8.523], [5.757, 1.38, 6.684], [9.7, 9.795, 9.958], [10.267, 6.33, 7.724], [8.226, 2.422, 12.641], [6.161, 8.542, 8.026], [0.676, 4.146, 8.529], [4.489, 7.967, 12.996], [8.3, 8.687, 6.357], [2.06, 7.514, 8.51], [2.782, 2.344, 6.293], [5.208, 10.422, 14.512], [6.246, 7.569, 5.584], [6.214, 5.723, 7.491], [0.785, 9.429, 10.086], [8.995, 0.586, 10.696], [10.237, 5.691, 11.191], [2.756, 3.814, 5.605], [6.211, 10.37, 6.21], [6.954, 2.227, 10.494], [10.495, 1.789, 7.844], [9.468, 9.701, 8.363], [2.093, 6.323, 6.2], [4.251, 1.66, 6.071], [5.354, 8.907, 10.501], [1.083, 2.309, 10.288], [7.1, 7.017, 10.321], [6.706, 8.83, 6.53], [8.045, 3.649, 6.225], [4.208, 8.788, 11.678], [4.994, 4.423, 11.998], [3.29, 5.213, 6.188], [7.315, 8.047, 12.84], [0.386, 2.0, 12.989], [4.781, 6.624, 9.387], [4.148, 3.067, 11.957], [5.716, 4.062, 9.302], [0.544, 0.671, 16.081], [9.032, 6.351, 12.08], [1.117, 7.121, 7.238], [5.202, 0.53, 13.023], [1.428, 1.684, 5.644], [7.371, 4.934, 5.397], [9.78, 4.975, 8.49], [1.055, 2.884, 11.863], [6.162, 5.963, 5.886], [6.855, 2.518, 6.249], [9.676, 9.382, 6.792], [8.59, 4.231, 7.665], [10.389, 1.69, 6.212], [5.897, 7.808, 9.481], [3.717, 4.89, 7.718], [0.492, 8.458, 6.547], [0.182, 9.563, 15.832], [9.242, 5.162, 9.981], [5.615, 2.465, 9.592], [8.061, 7.605, 11.542], [3.54, 9.104, 24.631], [5.265, 1.673, 20.477], [4.805, 8.563, 19.784], [4.668, 8.911, 17.153], [1.791, 2.703, 24.201], [1.792, 7.952, 24.198], [10.422, 3.992, 18.811], [7.043, 6.663, 24.567], [5.236, 3.095, 18.804], [3.54, 5.288, 23.1], [5.291, 7.951, 24.199], [8.585, 2.874, 18.856], [5.071, 6.283, 15.568], [0.064, 2.746, 20.411], [1.642, 0.488, 18.754], [0.045, 0.038, 23.1], [2.087, 8.445, 19.26], [8.852, 5.398, 18.925], [0.039, 3.854, 24.624], [5.29, 9.418, 22.811], [1.867, 1.69, 20.502], [5.455, 6.912, 20.53], [3.582, 4.413, 19.293], [3.625, 9.782, 18.597], [7.02, 4.172, 19.228], [5.367, 5.6, 19.062], [0.042, 6.664, 24.567], [3.543, 1.414, 24.573], [1.792, 4.167, 22.809], [1.781, 1.896, 17.038], [0.197, 9.583, 19.149], [8.794, 9.422, 22.807], [1.794, 1.441, 22.619], [8.795, 6.693, 22.613], [8.791, 2.701, 24.194], [0.042, 9.105, 24.625], [8.73, 1.559, 20.45], [7.038, 3.852, 24.62], [5.288, 1.439, 22.613], [7.042, 1.412, 24.564], [8.833, 6.579, 20.536], [1.607, 6.812, 20.424], [5.291, 6.69, 22.615], [0.173, 0.254, 20.967], [5.29, 2.702, 24.194], [8.791, 4.17, 22.806], [8.797, 1.442, 22.611], [0.041, 5.287, 23.099], [1.794, 6.689, 22.616], [7.042, 0.036, 23.098], [5.327, 0.549, 18.775], [3.541, 3.855, 24.626], [1.612, 5.407, 19.054], [7.04, 5.287, 23.099], [3.541, 0.037, 23.104], [0.047, 5.515, 21.04], [4.058, 10.363, 12.103], [2.098, 2.96, 18.76], [3.563, 2.975, 20.79], [10.284, 7.947, 20.248], [1.794, 9.416, 22.807], [8.793, 7.954, 24.195], [6.988, 0.286, 20.921], [3.541, 6.662, 24.571], [0.042, 1.413, 24.57], [5.289, 4.168, 22.804], [3.507, 5.87, 20.86], [7.042, 9.103, 24.624], [6.974, 2.793, 20.732], [3.506, 0.361, 20.799], [3.434, 0.778, 16.956], [7.522, 7.08, 16.181], [2.594, 3.246, 12.24], [3.554, 4.616, 15.532], [6.941, 9.442, 18.707], [9.504, 9.78, 14.722], [1.477, 8.786, 15.345], [0.112, 3.209, 16.998], [3.459, 4.946, 17.26], [7.563, 4.965, 14.285], [7.484, 0.93, 15.796], [7.297, 7.829, 20.186], [5.202, 3.86, 15.174], [2.714, 5.833, 14.594], [6.723, 5.551, 15.75], [7.023, 4.367, 17.058], [7.33, 9.191, 14.767], [5.48, 1.749, 16.451], [9.44, 1.929, 14.834], [2.592, 3.074, 15.513], [10.154, 9.016, 17.28], [7.18, 4.471, 11.998], [8.923, 0.11, 19.063], [3.616, 8.278, 15.1], [7.085, 5.427, 20.983]]}, "structure_after_r2SCAN": {"cell_angstrom": [10.5, 10.5, 30.0], "elements": "O O O O O O O O O Si O O Si Si O Si Si Si O O O O O O O Si O O O O O Si O O O O O O O O O O Si Si Si O Si O O O Si O O O Si Si O O Si Si Si O Si O Si Si O O Si O Si Si O Hf O O Hf Hf Hf O O Hf Hf O O O O Hf O O O O Hf Hf Hf Hf Hf O O O O Hf Hf O O O Hf O Hf O O O Hf Hf O O Hf O O Hf O Hf O O O Hf Hf O O O O O O Hf O O O O O O O O O O O W Pm O O O O O O O O O W O Pm Pm Pm O O Pm O Pm O", "tags": "01101110110101000101001000100111001000011100110111111101000100000100111121112212122111121122111111222112222212221121222222121221111122122212111111111111111111111111111", "positions_angstrom": [[2.528, 2.356, 7.912], [2.931, 8.279, 10.891], [9.079, 8.642, 10.725], [9.384, 2.866, 5.639], [4.932, 1.967, 13.223], [0.484, 4.451, 11.819], [6.798, 0.396, 12.056], [5.701, 1.542, 8.297], [4.58, 2.131, 10.642], [1.661, 8.061, 10.006], [9.777, 0.232, 5.908], [0.789, 6.841, 10.632], [1.121, 2.605, 8.686], [7.943, 1.381, 11.458], [4.651, 5.591, 5.369], [5.046, 5.304, 8.523], [5.757, 1.38, 6.684], [9.78, 9.828, 9.938], [10.267, 6.33, 7.724], [8.341, 2.447, 12.593], [6.161, 8.542, 8.026], [0.676, 4.146, 8.529], [4.665, 7.808, 12.81], [8.3, 8.687, 6.357], [2.06, 7.514, 8.51], [2.782, 2.344, 6.293], [5.637, 10.24, 14.358], [6.246, 7.569, 5.584], [6.214, 5.723, 7.491], [0.864, 9.487, 10.022], [9.152, 0.659, 10.637], [10.307, 5.731, 11.18], [2.756, 3.814, 5.605], [6.211, 10.37, 6.21], [7.204, 2.373, 10.336], [10.495, 1.789, 7.844], [9.468, 9.701, 8.363], [2.093, 6.323, 6.2], [4.251, 1.66, 6.071], [5.368, 8.963, 10.418], [1.164, 2.334, 10.283], [7.15, 7.066, 10.337], [6.706, 8.83, 6.53], [8.045, 3.649, 6.225], [4.275, 8.747, 11.621], [5.278, 4.268, 12.116], [3.29, 5.213, 6.188], [7.451, 8.211, 12.835], [0.559, 2.099, 12.982], [4.823, 6.619, 9.402], [4.349, 2.973, 12.051], [5.676, 4.058, 9.309], [0.976, 0.674, 15.695], [9.086, 6.392, 12.036], [1.117, 7.121, 7.238], [5.391, 0.435, 12.932], [1.428, 1.684, 5.644], [7.371, 4.934, 5.397], [9.78, 4.975, 8.49], [1.222, 2.951, 11.841], [6.162, 5.963, 5.886], [6.855, 2.518, 6.249], [9.676, 9.382, 6.792], [8.59, 4.231, 7.665], [10.389, 1.69, 6.212], [5.934, 7.812, 9.482], [3.717, 4.89, 7.718], [0.492, 8.458, 6.547], [0.614, 9.574, 15.419], [9.277, 5.138, 10.0], [5.741, 2.466, 9.599], [8.13, 7.676, 11.543], [3.99, 9.224, 24.21], [5.686, 1.808, 20.062], [5.278, 8.714, 19.483], [5.216, 8.922, 16.854], [2.241, 2.824, 23.779], [2.241, 8.073, 23.777], [10.875, 4.045, 18.365], [7.493, 6.784, 24.146], [5.664, 3.209, 18.366], [3.99, 5.409, 22.679], [5.741, 8.072, 23.778], [9.048, 2.938, 18.47], [5.474, 6.328, 15.195], [0.53, 2.853, 19.988], [2.079, 0.568, 18.37], [0.494, 0.159, 22.678], [2.541, 8.508, 18.84], [9.343, 5.456, 18.534], [0.489, 3.974, 24.203], [5.74, 9.539, 22.39], [2.308, 1.786, 20.083], [5.933, 7.013, 20.091], [4.028, 4.52, 18.882], [4.076, 9.818, 18.236], [7.483, 4.259, 18.828], [5.824, 5.693, 18.626], [0.492, 6.785, 24.146], [3.992, 1.534, 24.152], [2.242, 4.288, 22.388], [2.229, 1.902, 16.627], [0.635, 9.653, 18.727], [9.243, 9.543, 22.386], [2.243, 1.562, 22.198], [9.244, 6.814, 22.192], [9.241, 2.822, 23.772], [0.492, 9.226, 24.203], [9.199, 1.638, 20.03], [7.488, 3.973, 24.199], [5.738, 1.56, 22.192], [7.492, 1.533, 24.143], [9.289, 6.68, 20.106], [2.046, 6.889, 20.02], [5.741, 6.811, 22.194], [0.606, 0.365, 20.548], [5.739, 2.823, 23.773], [9.24, 4.291, 22.384], [9.246, 1.563, 22.19], [0.49, 5.408, 22.677], [2.244, 6.81, 22.194], [7.491, 0.156, 22.677], [5.696, 0.697, 18.351], [3.991, 3.976, 24.205], [2.016, 5.464, 18.681], [7.49, 5.408, 22.677], [3.991, 0.158, 22.683], [0.491, 5.626, 20.646], [4.129, 10.273, 12.179], [2.562, 3.038, 18.302], [3.996, 3.087, 20.377], [10.747, 8.044, 19.852], [2.244, 9.537, 22.386], [9.242, 8.075, 23.774], [7.425, 0.382, 20.476], [3.991, 6.783, 24.149], [0.491, 1.534, 24.149], [5.738, 4.289, 22.383], [3.965, 5.975, 20.427], [7.492, 9.224, 24.203], [7.41, 2.889, 20.32], [3.947, 0.468, 20.398], [3.798, 0.659, 16.517], [7.905, 7.103, 15.897], [2.787, 3.276, 12.15], [4.042, 4.776, 15.261], [7.331, 9.666, 18.402], [9.828, 9.848, 14.433], [1.888, 8.804, 14.875], [0.496, 3.153, 16.563], [3.783, 5.254, 16.926], [7.96, 5.003, 13.971], [7.784, 0.804, 15.821], [7.761, 7.883, 19.621], [5.746, 3.922, 15.13], [3.097, 5.873, 14.291], [7.144, 5.543, 15.446], [7.664, 4.416, 16.722], [7.721, 9.176, 14.802], [5.756, 1.714, 16.101], [9.711, 1.855, 14.804], [3.227, 3.132, 15.312], [10.638, 9.011, 16.882], [7.421, 4.451, 11.83], [9.372, 0.179, 18.645], [4.032, 8.289, 14.889], [7.541, 5.537, 20.565]]}, "notes_on_the_results": {"known_limit": "Where our DFT code holds a lanthanide's 4f shell in the core, it uses pslibrary's PAW files with an added f projector. That projector was set by agreement with VASP, so a repeat in VASP isn't wholly independent. "}, "run_times": ["melt and quench of 2 cells with the learned potential PET-MAD, 64 runs (167 atoms): 3,200 to 5,192 s each on 4 vCPUs (AMD EPYC, Intel Xeon).", "r²SCAN relaxation in our DFT code, 128 runs (167 atoms): 168 to 844 s each on 16 vCPUs (AMD EPYC, Intel Xeon).", "HSE06 single point in our DFT code, 4 runs (167 atoms): 476 to 1,114 s each on 16 vCPUs (AMD EPYC, Intel Xeon)."]}